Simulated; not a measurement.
{"subject": "Segregation of Cl in place of Al to the coincidence interface of Al3Sc(111) with Ti(0001)", "series": ["Guests in place of Al at the coincidence interface of Al3Sc(111) with Ti(0001), in which the guest changes", "Cl in place of Al at the interfaces of Al3Sc (L12), in which the other material or the faces that meet changes"], "method": "Plane-wave PAW r²SCAN, at a cutoff of 360 eV, with no spin–orbit coupling, zero-point energy or entropy. The periodic cell has 120 sites and one guest for every 0.87 nm² of the interface, 10.0 Å from its images. Its size is fixed, and its second interface, whose atoms are held, is 14.2 Å away across the Al3Sc. The learned potential PET-MAD proposed forms at the interface from 24 starts. r²SCAN relaxed 2 of those forms, mostly the likeliest to be lowest. The perfect crystal, in a cell of 108 sites, was searched likewise. Throughout, the perfect crystal included, the guest replaces one Al atom. It may prefer another sort of site, which isn't compared here. A guest beside a vacancy wasn't tried, and a large one may lie lower there. Nor was it tried on the sites of the Ti or inside that, where it may lie lower. Relaxations ran to 0.015 eV/Å, looser than the program's default, on 4 k-points with a Gaussian smearing of 0.25 eV. Each energy is a single point on 27 k-points, at a smearing of 0.15 eV, with a search for lower electronic states, extrapolated to no smearing. In those the program solves a few k-points and interpolates to the rest, which isn't its default, and the search's trials take a coarser mesh. The other cells' meshes are about as dense. The other methods are such single points on r²SCAN's lowest structures, scaled to their own volume of Al3Sc: PBEsol (390 eV, lengths × 0.9961) and RPBE (390 eV, lengths × 1.0128). Neighbours are an element's atoms up to 1.25 times as far as its nearest. A Bader charge is left out where the program warned that the basins are ill-defined. A segregation energy is a form's energy less that of the guest's lowest form in the perfect crystal, so a negative one means that the interface binds it. Whether the guest would dissolve or precipitate isn't tested.", "known_errors": "In our tests on 6 cases at interfaces, twice the area moved the lowest segregation energy by 0.04 eV on average (8% of the mean size, and at most 0.11 eV), and the change in the work of separation by 0.07 eV on average (8% of the mean size, and at most 0.18 eV). Harder searches on other potentials found a form over 0.05 eV lower, in the bulk or at the interface, in none of 20 random cases, and on the faces in 4 of 20. None of those tests had a compound wire or SiO2. ", "lab_check": "Too few measurements could be compared to pass or fail our segregation energies at interfaces. Against the only one, a loosely measured enthalpy at Al's interface with Al₂O₃, r²SCAN bound the guest too weakly, by 57% of the measured size.", "clean_interface": {"method": "r²SCAN", "surface_cells_of_wire_and_partner": [1, 4], "angle_between_their_shortest_lattice_vectors_deg": 0.0, "wire_strain_percent": 0, "partner_principal_strains_percent": [-1.6, -1.6], "wire_thickness_A": 14.2, "partner_thickness_A": 9.5, "wire_atoms_in_a_full_layer": 12, "wire_atoms_added_at_the_interface": 0, "wires_outer_layers": [{"atoms": 12, "spacing_from_the_partners_first_layer_A": 2.37}], "pairs_across_the_interface": {"Al-Ti": {"shortest_A": 2.79, "within_3.37_A": {"pairs_per_nm2": 31.1, "mean_A": 2.86}}, "Sc-Ti": {"shortest_A": 3.02, "within_3.96_A": {"pairs_per_nm2": 10.4, "mean_A": 3.02}}}, "work_of_separation_J_m2": 3.39, "work_of_parting_one_layer_within_the_wire_J_m2": 2.6, "found_by": "learned potentials' searches over translations and the number of the wire's formula units, with the lowest forms relaxed in r²SCAN. The orientation and termination were chosen, and the interface was kept sharp."}, "in_the_perfect_crystal": [{"form": "in place of Al", "r²SCAN": {"site_without_the_guest": {"neighbours": "4 Sc at a mean 2.89 Å and 8 Al at a mean 2.89 Å", "Voronoi_volume_A3": 17.1}, "guest_off_that_site_A": 0.39, "guest_to_neighbours_A": {"Al": [2.74, 2.76, 2.87, 2.88, 3.19, 3.21, 3.28, 3.29], "Sc": [2.74, 2.84, 2.89, 3.0]}, "guest_Voronoi_volume_A3": 18.1, "largest_move_of_the_host_A": 0.17, "guest_Bader_charge_e": -1.0, "guest_Hirshfeld_moment_muB": 0.0}, "PBEsol": {"guest_Hirshfeld_moment_muB": 0.0}, "RPBE": {"guest_Hirshfeld_moment_muB": 0.0}}], "at_the_interface": [{"form": "in place of Al, 0.5 Å from the plane", "such_places_per_nm2": 10.37, "r²SCAN": {"site_without_the_guest": {"neighbours": "3 Ti at a mean 2.86 Å, 6 Al at a mean 2.89 Å and 3 Sc at a mean 2.92 Å", "Voronoi_volume_A3": 17.1}, "guest_off_that_site_A": 0.7, "guest_to_neighbours_A": {"Ti": [2.4, 2.44, 2.44], "Sc": [2.86, 2.87], "Al": [2.96, 2.96, 3.29, 3.29, 3.54, 3.54]}, "guest_Voronoi_volume_A3": 17.5, "largest_move_of_the_host_A": 0.19, "guest_Hirshfeld_moment_muB": 0.0, "segregation_energy_eV": -1.3}, "PBEsol": {"guest_Hirshfeld_moment_muB": 0.0}, "RPBE": {"guest_Hirshfeld_moment_muB": 0.0}}, {"form": "in place of Al, 3.6 Å from the plane", "such_places_per_nm2": 10.37, "r²SCAN": {"site_without_the_guest": {"neighbours": "4 Sc at a mean 2.88 Å and 8 Al at a mean 2.90 Å", "Voronoi_volume_A3": 17.1}, "guest_off_that_site_A": 0.31, "guest_to_neighbours_A": {"Sc": [2.72, 2.75, 2.79, 2.79], "Al": [2.86, 2.86, 2.96, 2.97, 3.15, 3.15, 3.28, 3.28]}, "guest_Voronoi_volume_A3": 17.9, "largest_move_of_the_host_A": 0.2, "guest_Hirshfeld_moment_muB": 0.0, "segregation_energy_eV": -0.15}}], "lowest_form": {"segregation_energy_eV": {"r²SCAN": -1.3, "PBEsol": -1.17, "RPBE": -1.0}, "agreement": "The methods agree on the sign. In r²SCAN, PBEsol and RPBE the interface binds the guest. They span 0.30 eV, or 23% of the largest."}, "cohesion": {"method": "The cell is parted between its two materials by 13 Å of vacuum, with a dipole correction, and relaxed. The change in the work of separation is the guest's energy on the faces less that in its lowest form at the interface (Rice and Wang's measure), so a positive one strengthens it and a negative one embrittles it. This is ideal brittle parting, with no plasticity, and it matters only as far as the guest gathers there. r²SCAN relaxed 2 of the potential's forms on the faces. The two materials stay joined at the cell's second interface.", "lab_check": "This sort missed its lab check, of the sign of a guest's effect on adhesion. With the guest in the lowest form that counted on either face, r²SCAN (in some cases r²SCAN+rVV10) had the right sign in 12 of 13 cases where it lowers a measured adhesion, and in 6 of 11 where it raises one (3 of 11 before we found values on oxides' faces unsound, and stopped counting them). With the guest kept on the wire's face those were 9 of 13 and 9 of 11. Most of the measurements are loose, and a bare face can be far more reactive than a real one.", "doubts": ["Some of these results are doubtful; see the notes after them."], "with_the_guest_on_the_face_of_the_wire": {"form": "1.7 Å beyond the outermost plane of the face of Al3Sc, with one Al site left empty 2.7 Å away", "r²SCAN": {"site_without_the_guest": {"neighbours": "6 Al at a mean 2.91 Å and 3 Sc at a mean 2.95 Å"}, "guest_off_that_site_A": 2.67, "guest_to_neighbours_A": {"Al": [2.34], "Sc": [2.47]}, "largest_move_of_the_host_A": 0.21, "guest_Hirshfeld_moment_muB": 0.0, "change_in_work_function_eV": -0.07, "segregation_energy_eV": -3.37}, "PBEsol": {"guest_Hirshfeld_moment_muB": 0.0}, "RPBE": {"guest_Hirshfeld_moment_muB": 0.0}, "change_in_work_of_separation_eV_per_guest": {"r²SCAN": -2.06, "PBEsol": -1.65, "RPBE": -2.04}, "at_this_coverage": {"r²SCAN": {"J_m2": -0.38, "percent_of_the_clean_work": -11.2}}, "agreement": "The methods agree on the sign. In r²SCAN, PBEsol and RPBE it lowers the work of this parting, which isn't the easiest. They span 0.41 eV, or 20% of the largest."}, "with_the_guest_on_the_face_of_the_other_material": {"form": "1.9 Å beyond the outermost plane of the face of Ti, with one Al site left empty on the other face", "r²SCAN": {"site_without_the_guest": {"neighbours": "6 Al at a mean 2.91 Å and 3 Sc at a mean 2.95 Å"}, "guest_to_neighbours_A": {"Ti": [2.5, 2.5, 2.5]}, "largest_move_of_the_host_A": 0.19, "guest_Hirshfeld_moment_muB": 0.15, "change_in_work_function_eV": 0.0, "segregation_energy_eV": -4.06}, "PBEsol": {"guest_Hirshfeld_moment_muB": 0.04}, "RPBE": {"guest_Hirshfeld_moment_muB": 0.1}, "change_in_work_of_separation_eV_per_guest": {"r²SCAN": -2.76, "PBEsol": -2.39, "RPBE": -2.67}, "at_this_coverage": {"r²SCAN": {"J_m2": -0.51, "percent_of_the_clean_work": -15.0}}, "agreement": "The methods agree on the sign. In r²SCAN, PBEsol and RPBE it lowers the work of separation of the interface. They span 0.37 eV, or 13% of the largest."}, "notes_on_the_results": {"doubts": ["In r²SCAN, PBEsol and RPBE, on the faces, the cell without the guest is magnetic, and the guest can change its moments.", "The clean Al3Sc parts more easily within itself, so this isn't where the joint would break, and its own atoms may also gain by staying on the other face."]}}, "structure": {"about": "The lowest form at the interface, relaxed in r²SCAN, in Å, from the guest outwards. The interface is normal to z.", "cell": [[8.669, 5.005, 0.0], [-8.669, 5.005, 0.0], [-2.89, 1.668, 23.633]], "atoms": "Cl 0.00 0.00 0.00; Ti 1.67 -0.96 1.43; Ti 0.14 1.63 1.81; Ti -1.34 -0.93 1.81; Sc -1.22 -2.45 -0.81; Sc 1.52 2.30 -0.81; Al -2.87 -0.03 -0.72; Al -1.41 2.50 -0.72; Al 1.65 -2.76 -0.71; Al 3.22 -0.05 -0.71; Al -1.30 -0.89 -3.17; Al 0.12 1.58 -3.17; Sc 1.60 -0.92 -3.09; Ti -2.75 1.59 1.71; Ti 3.09 1.56 1.70; Ti 0.19 -3.46 1.70; Ti 0.21 -1.75 3.91; Ti 1.62 0.69 3.91; Ti -1.31 0.76 4.04; Al -2.75 1.59 -3.13; Ti -1.27 4.06 1.55; Ti -4.15 -0.93 1.54; Al 0.17 -3.41 -3.09; Al 3.05 1.57 -3.09; Ti -2.71 -3.42 1.68; Ti 1.60 4.06 1.68; Sc -4.21 2.43 -0.83; Ti 4.55 -0.92 1.70; Al 4.50 2.38 -0.69; Ti -2.78 -1.78 3.97; Ti 0.15 3.30 3.97; Ti 3.03 -1.75 3.88; Sc -4.18 -0.92 -3.14; Al 3.02 -3.44 -3.11; Al 4.50 -0.89 -3.11; Sc -1.31 0.76 -5.51; Al -5.69 -0.13 -0.68; Al 0.16 -1.74 -5.49; Al 1.59 0.74 -5.49; Ti -4.16 0.71 3.94; Ti -2.70 3.25 3.94; Al 5.94 -0.01 -0.68; Ti -5.59 1.53 1.70; Ti 4.51 0.74 4.03; Al -2.73 -1.75 -5.49; Al 0.15 3.25 -5.49; Al 3.03 -1.75 -5.49; Ti 1.61 -0.93 6.28; Ti 0.14 1.56 6.41; Ti -1.28 -0.90 6.41; Al 5.92 1.58 -3.09; Al -4.19 0.75 -5.50; Al -1.29 -4.25 -5.49; Ti -5.62 -1.75 3.92; Sc 1.59 -4.26 -5.47; Sc 4.49 0.75 -5.47; Ti -2.70 1.56 6.41; Ti 0.18 -3.44 6.39; Ti 3.07 1.56 6.39; Ti -1.29 4.09 6.30; Ti -4.19 -0.93 6.30; Al -7.07 -0.91 -3.08; Al 0.16 -0.09 -7.85; Ti 4.48 -0.90 6.40; Al -5.63 -1.76 -5.49; Sc 7.38 -0.92 -3.14; Ti -7.06 0.73 4.03; Al 5.92 -1.74 -5.50; Al -2.75 -0.09 -7.85; Al -1.29 2.42 -7.85; Sc -1.29 -2.59 -7.87; Sc 1.60 2.42 -7.87; Ti 7.38 0.74 3.92; Al 3.04 -0.09 -7.84; Al 1.60 -2.58 -7.84; Al -8.48 -0.08 -0.69; Ti -5.65 1.57 6.40; Ti 1.60 0.73 8.62; Ti 0.17 -1.75 8.62; Ti 5.91 1.55 6.40; Ti -1.29 0.74 8.82; Ti 0.14 3.25 8.62; Ti -2.75 -1.75 8.62; Ti 3.03 -1.75 8.62; Al 0.15 -5.09 -7.85; Al 4.48 2.42 -7.85; Sc 4.48 -2.59 -7.87; Ti -7.06 -0.89 6.40; Ti -2.72 3.25 8.62; Ti -4.18 0.73 8.62; Al -5.63 -0.09 -7.85; Al 5.93 -0.09 -7.85; Ti 4.49 0.74 8.82; Al 0.17 1.59 -10.24; Al -1.29 -0.95 -10.24; Sc 1.60 -0.92 -10.21; Ti -5.61 -1.75 8.62; Al -2.76 1.59 -10.24; Al 3.03 1.59 -10.23; Al 0.14 -3.41 -10.23; Al 0.20 -0.12 11.01; Sc -4.18 -0.92 -10.21; Al -2.72 -3.42 -10.24; Al 1.60 4.06 -10.24; Al 3.06 -3.41 -10.23; Al 4.49 -0.94 -10.24; Ti -7.07 0.74 8.82; Al -1.29 2.47 11.01; Al -2.78 -0.12 11.01; Ti 7.38 0.73 8.62; Al 3.00 -0.12 11.01; Sc -1.29 -2.59 11.12; Sc 1.60 2.41 11.12; Al 0.11 4.89 11.01; Al -4.18 -2.54 11.01; Sc -4.18 2.41 11.12; Al -5.58 -0.12 11.01; Al -2.69 4.89 11.01; Sc 7.38 -0.92 -10.21; Al -7.07 2.47 11.01"}, "run_times": ["relaxations with the learned potential PET-MAD, which propose the guest's sites, 3 runs (108 to 120 atoms): 83 to 207 s each on 16 vCPUs (AMD EPYC, Intel Xeon).", "r²SCAN relaxation, 10 runs (108 to 120 atoms): 44 to 2,386 s each on 8 vCPUs (AMD EPYC, Intel Xeon).", "r²SCAN single point, with a search for lower electronic states, in the DFT code, 5 runs (108 to 120 atoms): 219 to 1,256 s each on 8 vCPUs (AMD EPYC, Intel Xeon).", "PBEsol stresses of the perfect crystal, for its lattice, in the DFT code (4 atoms): 5 s on 16 vCPUs (AMD EPYC).", "PBEsol single point, with a search for lower electronic states, in the DFT code, 2 runs (108 atoms): 98 to 109 s each on 8 vCPUs (AMD EPYC).", "RPBE stresses of the perfect crystal, for its lattice, in the DFT code (4 atoms): 5 s on 16 vCPUs (AMD EPYC).", "RPBE single point, with a search for lower electronic states, in the DFT code, 2 runs (108 atoms): 78 to 102 s each on 8 vCPUs (AMD EPYC).", "PBEsol single point, with a search for lower electronic states, in the DFT code, 2 runs (120 atoms): 457 to 468 s each on 16 vCPUs (Intel Xeon).", "RPBE single point, with a search for lower electronic states, in the DFT code, 2 runs (120 atoms): 331 to 400 s each on 16 vCPUs (AMD EPYC, Intel Xeon).", "r²SCAN single point, with a search for lower electronic states, in the DFT code, 3 runs (120 atoms): 1,505 to 4,170 s each on 16 vCPUs (AMD EPYC, Intel Xeon).", "PBEsol single point, with a search for lower electronic states, in the DFT code, 3 runs (120 atoms): 46 to 48 s each on one H100.", "RPBE single point, with a search for lower electronic states, in the DFT code, 3 runs (120 atoms): 40 to 65 s each on one H100."]}